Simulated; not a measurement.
{"material": "amorphous Nb₀.₆Ta₀.₄O₂.₅ on Si", "family": "amorphous insulators on silicon, germanium and other cubic channels", "design": {"channel": "Si", "host": "Nb", "guest": "Ta", "share": 0.4, "nitrogen": 0}, "what": "one periodic stack of amorphous Nb₀.₆Ta₀.₄O₂.₅ and Si(001), with two interfaces", "formula": "Nb18Ta12O91Si88", "method": "A stack is periodic, with two abrupt interfaces on Si(001), and has no native oxide, interlayer, hydrogen or fixed charge. The insulator has just enough extra anions to take the electrons of the faces' cut bonds. The insulator was melted and quenched between the faces by the learned potential PET-MAD, with every mass set to 25 u, under restraints that keep the channel whole, its back bonds free of anions, the anions apart and the film unpolarised. Then r²SCAN relaxed it for up to about eight steps at one k-point, with the channel's inner planes held, and lined up the two sides by the potentials at their atoms. The insulator's edges are medians over 6 cells of the glass alone, which PET-MAD quenched and r²SCAN relaxed. They are from PBE0 with 1/ε∞ of exact exchange, in one snapshot of PET-MAD's zero-point and 300 K vibrations. The channel's edges are HSE06's at r²SCAN's lattice, with the valence edge raised as spin–orbit coupling raises r²SCAN's. The code is our DFT code, but for the channel's lattice and spin–orbit shift and the glass's ε∞, which are VASP's.", "check_against_measurements": {"summary": "This method failed its check, against internal photoemission from one group on 12 channels and photoemission from seven groups on silicon. Between channels, a change in the insulator's conduction edge over the channel's valence edge was 0.68 eV off (root mean square), where 0.5 was allowed and predicting no change gives 0.70. A change of insulator was 0.69 eV off for electrons, against 0.64, and 0.87 for holes, against 0.92. Without silica, both were about twice as far off as predicting no change. Against internal photoemission, the conduction edges of insulators other than silica lay 0.5 eV too low on silicon, on average, and 0.5 eV too high on germanium. Barriers for holes were 0.7 eV too high on average, and Al₂O₃'s and HfO₂'s on silicon 0.9 to 2.3 eV too high. Nine of the alloy channels weren't compared, SiGe among them. The channel's gap, which the barrier for electrons subtracts, is unchecked, as are the density, the permittivity and the bonds.", "properties": {}}, "caveats": ["The potential feels no long-range field, and it sets where the ions near the interface end up, and so the interface's dipole. Melting eight pairs again in r²SCAN moved their mean barriers by up to 0.7 eV, and the standard errors leave that out.", "A stack has a gap if r²SCAN gives it over 0.3 eV at its one k-point. The others are averaged in, and the mean is unsound if they are the majority.", "By our own rule, a cell is partly crystallised if its cations' strongest Bragg peak is over half a perfect crystal's. Glassy ones have 0.15 to 0.4 of it, and some lie between.", "The hybrid's gaps of these glasses can miss those of real films by about 2 eV either way. Silica's is 9.9 eV against a measured 8.9 (Afanas'ev and Stesmans, 2000)."], "this_stack": {"electron_barrier_ev": 0.513, "hole_barrier_ev": 3.426, "r2scan_gap_at_one_k_point_ev": 0.952}, "mean_of_all_stacks": {"electron_barrier_ev": 0.249, "hole_barrier_ev": 3.689, "percent_with_a_gap": 60.0}, "partly_crystallised": false, "strongest_bragg_peak_of_the_cations": 0.35, "mean_atom_of_the_channel_faces": {"bonds_to_insulator_anions": 2.0, "bonds_to_insulator_cations": 0.0, "bonds_along_the_face": 0.0, "share_with_under_four_bonds": 0.0}, "largest_force_left_ev_angstrom": 0.081, "quench_ps": 14.1, "structure_from_learned_potential": {"lattice_angstrom": [[10.88, 0.0, 0.0], [0.0, 10.88, 0.0], [0.0, 0.0, 32.217]], "sites_fractional": [["Si", 0.0222, 0.0216, 0.4241], ["Si", 0.2261, 0.2294, 0.4225], ["Si", 0.9832, 0.4829, 0.4226], ["Si", 0.2687, 0.7756, 0.4253], ["Si", 0.4809, 0.9761, 0.4227], ["Si", 0.7762, 0.2816, 0.4168], ["Si", 0.5214, 0.5158, 0.4218], ["Si", 0.7196, 0.7257, 0.4164], ["Si", 0.1233, 0.3736, 0.3803], ["Si", 0.3743, 0.1238, 0.3819], ["Si", 0.1276, 0.8786, 0.3815], ["Si", 0.3711, 0.6251, 0.3832], ["Si", 0.626, 0.3798, 0.3772], ["Si", 0.8785, 0.1246, 0.3806], ["Si", 0.6172, 0.8734, 0.3774], ["Si", 0.8773, 0.6252, 0.38], ["Si", 0.0002, 0.2497, 0.3373], ["Si", 0.2511, 0.0013, 0.338], ["Si", 0.0022, 0.7528, 0.3389], ["Si", 0.2497, 0.5002, 0.3393], ["Si", 0.4988, 0.2485, 0.3386], ["Si", 0.7499, 0.0003, 0.3385], ["Si", 0.4936, 0.7454, 0.3372], ["Si", 0.753, 0.5032, 0.3363], ["Si", 0.125, 0.125, 0.2955], ["Si", 0.375, 0.375, 0.2955], ["Si", 0.125, 0.625, 0.2955], ["Si", 0.375, 0.875, 0.2955], ["Si", 0.625, 0.125, 0.2955], ["Si", 0.875, 0.375, 0.2955], ["Si", 0.625, 0.625, 0.2955], ["Si", 0.875, 0.875, 0.2955], ["Si", 0.0, 0.0, 0.2533], ["Si", 0.25, 0.25, 0.2533], ["Si", 0.0, 0.5, 0.2533], ["Si", 0.25, 0.75, 0.2533], ["Si", 0.5, 0.0, 0.2533], ["Si", 0.75, 0.25, 0.2533], ["Si", 0.5, 0.5, 0.2533], ["Si", 0.75, 0.75, 0.2533], ["Si", 0.125, 0.375, 0.2111], ["Si", 0.375, 0.125, 0.2111], ["Si", 0.125, 0.875, 0.2111], ["Si", 0.375, 0.625, 0.2111], ["Si", 0.625, 0.375, 0.2111], ["Si", 0.875, 0.125, 0.2111], ["Si", 0.625, 0.875, 0.2111], ["Si", 0.875, 0.625, 0.2111], ["Si", 0.0, 0.25, 0.1688], ["Si", 0.25, 0.0, 0.1688], ["Si", 0.0, 0.75, 0.1688], ["Si", 0.25, 0.5, 0.1688], ["Si", 0.5, 0.25, 0.1688], ["Si", 0.75, 0.0, 0.1688], ["Si", 0.5, 0.75, 0.1688], ["Si", 0.75, 0.5, 0.1688], ["Si", 0.125, 0.125, 0.1266], ["Si", 0.375, 0.375, 0.1266], ["Si", 0.125, 0.625, 0.1266], ["Si", 0.375, 0.875, 0.1266], ["Si", 0.625, 0.125, 0.1266], ["Si", 0.875, 0.375, 0.1266], ["Si", 0.625, 0.625, 0.1266], ["Si", 0.875, 0.875, 0.1266], ["Si", 0.0028, 0.9954, 0.085], ["Si", 0.2517, 0.2517, 0.0825], ["Si", 0.9987, 0.4989, 0.084], ["Si", 0.2525, 0.7515, 0.0846], ["Si", 0.5014, 0.0003, 0.0829], ["Si", 0.7506, 0.2524, 0.085], ["Si", 0.4988, 0.5003, 0.0832], ["Si", 0.7532, 0.7508, 0.0847], ["Si", 0.1219, 0.3777, 0.0403], ["Si", 0.382, 0.1293, 0.0393], ["Si", 0.1328, 0.8777, 0.0418], ["Si", 0.3765, 0.6318, 0.0409], ["Si", 0.63, 0.3778, 0.0415], ["Si", 0.8777, 0.1236, 0.0458], ["Si", 0.6386, 0.8806, 0.0418], ["Si", 0.8778, 0.6278, 0.042], ["Si", 0.0092, 0.2284, 0.0016], ["Si", 0.2294, 0.0299, 0.9993], ["Si", 0.0295, 0.7288, 0.0022], ["Si", 0.2325, 0.5215, 0.0002], ["Si", 0.5386, 0.2278, 0.9986], ["Si", 0.7503, 0.0213, 0.9985], ["Si", 0.5247, 0.7455, 0.002], ["Si", 0.7263, 0.5314, 0.0006], ["O", 0.9539, 0.2678, 0.8714], ["O", 0.5034, 0.4336, 0.5507], ["O", 0.2767, 0.5242, 0.5072], ["Ta", 0.1328, 0.7543, 0.614], ["Nb", 0.3017, 0.4242, 0.7535], ["Ta", 0.111, 0.3261, 0.8439], ["O", 0.7024, 0.6611, 0.6236], ["O", 0.4611, 0.4764, 0.7596], ["Ta", 0.2263, 0.0441, 0.8956], ["O", 0.6242, 0.6213, 0.433], ["O", 0.1138, 0.6377, 0.6614], ["O", 0.292, 0.6135, 0.8493], ["Nb", 0.3252, 0.5852, 0.6607], ["Nb", 0.9793, 0.9284, 0.8247], ["O", 0.8244, 0.5606, 0.7753], ["O", 0.0374, 0.7687, 0.7984], ["O", 0.0, 0.3534, 0.7166], ["Ta", 0.1871, 0.6676, 0.807], ["O", 0.9617, 0.7742, 0.8719], ["O", 0.8128, 0.8078, 0.8118], ["O", 0.9297, 0.2445, 0.9589], ["O", 0.5538, 0.1955, 0.8359], ["O", 0.4087, 0.3775, 0.883], ["O", 0.1255, 0.6217, 0.9879], ["Nb", 0.6673, 0.5431, 0.6732], ["O", 0.2865, 0.1259, 0.6638], ["O", 0.0698, 0.4861, 0.5491], ["Nb", 0.4297, 0.7804, 0.9055], ["Nb", 0.0151, 0.4877, 0.6789], ["Nb", 0.8993, 0.6388, 0.8196], ["O", 0.675, 0.4169, 0.7127], ["O", 0.9636, 0.9622, 0.4662], ["O", 0.9744, 0.79, 0.9603], ["O", 0.2677, 0.992, 0.9529], ["O", 0.4803, 0.4483, 0.4638], ["O", 0.1979, 0.1933, 0.8604], ["Ta", 0.3736, 0.108, 0.7172], ["Ta", 0.1354, 0.6179, 0.5082], ["Nb", 0.6829, 0.5483, 0.9035], ["O", 0.0306, 0.1162, 0.6938], ["O", 0.5317, 0.8471, 0.7638], ["O", 0.8046, 0.5711, 0.862], ["Ta", 0.6477, 0.5076, 0.7655], ["O", 0.6967, 0.245, 0.5479], ["Nb", 0.6411, 0.1732, 0.7863], ["O", 0.2855, 0.002, 0.75], ["O", 0.9577, 0.7156, 0.6051], ["O", 0.7122, 0.2314, 0.4595], ["O", 0.1242, 0.1258, 0.4371], ["O", 0.6395, 0.6426, 0.7173], ["O", 0.0271, 0.2743, 0.7931], ["O", 0.1643, 0.7207, 0.5586], ["O", 0.5155, 0.2808, 0.9529], ["O", 0.3507, 0.7043, 0.7068], ["O", 0.3086, 0.6765, 0.9245], ["O", 0.4904, 0.8206, 0.9587], ["O", 0.6678, 0.3607, 0.7932], ["Ta", 0.8551, 0.8643, 0.5005], ["O", 0.2422, 0.3827, 0.8068], ["O", 0.965, 0.7406, 0.5138], ["O", 0.1163, 0.9277, 0.6264], ["O", 0.2021, 0.7321, 0.4676], ["O", 0.745, 0.7457, 0.9174], ["O", 0.8185, 0.9929, 0.9536], ["O", 0.0405, 0.5378, 0.4647], ["Nb", 0.3823, 0.3647, 0.5066], ["O", 0.2613, 0.4823, 0.6125], ["O", 0.6696, 0.4031, 0.6251], ["Nb", 0.6404, 0.139, 0.5004], ["O", 0.6166, 0.6312, 0.9896], ["O", 0.198, 0.5734, 0.7604], ["O", 0.6167, 0.6509, 0.8034], ["O", 0.7988, 0.1959, 0.7521], ["O", 0.521, 0.615, 0.899], ["O", 0.2966, 0.2584, 0.7354], ["Ta", 0.3818, 0.8437, 0.7379], ["O", 0.0211, 0.4092, 0.6297], ["O", 0.6779, 0.0115, 0.7996], ["O", 0.5246, 0.1573, 0.7438], ["O", 0.7665, 0.4956, 0.9534], ["O", 0.8776, 0.9928, 0.8725], ["O", 0.4822, 0.2184, 0.5098], ["Nb", 0.8087, 0.6766, 0.5805], ["O", 0.2436, 0.463, 0.6953], ["O", 0.4405, 0.957, 0.6951], ["O", 0.1256, 0.9676, 0.8466], ["O", 0.8603, 0.548, 0.6769], ["O", 0.7636, 0.7951, 0.4589], ["O", 0.3772, 0.8751, 0.437], ["O", 0.8773, 0.3804, 0.4338], ["O", 0.7161, 0.1806, 0.9031], ["Nb", 0.1282, 0.0928, 0.6469], ["O", 0.0452, 0.5482, 0.8257], ["O", 0.2947, 0.4624, 0.9589], ["O", 0.7755, 0.5249, 0.5524], ["O", 0.1256, 0.1369, 0.9953], ["O", 0.6379, 0.3993, 0.8865], ["Nb", 0.6356, 0.8243, 0.811], ["O", 0.1072, 0.2051, 0.6056], ["O", 0.6379, 0.1173, 0.991], ["Nb", 0.875, 0.8444, 0.9161], ["Nb", 0.6592, 0.4003, 0.5692], ["O", 0.1566, 0.4377, 0.8886], ["O", 0.3014, 0.7301, 0.6269], ["Nb", 0.3099, 0.5059, 0.9005], ["O", 0.2828, 0.2944, 0.4631], ["O", 0.7576, 0.0179, 0.5137], ["O", 0.5533, 0.028, 0.463], ["O", 0.3224, 0.8941, 0.8821], ["O", 0.0663, 0.0706, 0.9154], ["O", 0.2651, 0.3087, 0.5486], ["O", 0.9749, 0.0354, 0.7788], ["Nb", 0.884, 0.1571, 0.9084], ["Ta", 0.5255, 0.2434, 0.8935], ["O", 0.2904, 0.7924, 0.7865], ["Ta", 0.152, 0.3831, 0.5849], ["Ta", 0.9648, 0.196, 0.7468], ["O", 0.5564, 0.836, 0.8609], ["O", 0.7573, 0.8104, 0.5502], ["O", 0.3948, 0.1315, 0.8985], ["O", 0.4876, 0.5419, 0.6584]]}, "structure_after_r2scan": {"lattice_angstrom": [[10.88, 0.0, 0.0], [0.0, 10.88, 0.0], [0.0, 0.0, 32.217]], "sites_fractional": [["Si", 0.0217, 0.0178, 0.424], ["Si", 0.2231, 0.2254, 0.422], ["Si", 0.9804, 0.4803, 0.4223], ["Si", 0.2664, 0.7744, 0.4251], ["Si", 0.4782, 0.9725, 0.4226], ["Si", 0.7751, 0.28, 0.4165], ["Si", 0.5207, 0.5143, 0.4211], ["Si", 0.7167, 0.7231, 0.4159], ["Si", 0.1219, 0.3721, 0.3805], ["Si", 0.3736, 0.1223, 0.3823], ["Si", 0.1264, 0.8767, 0.3813], ["Si", 0.3692, 0.6234, 0.3837], ["Si", 0.6251, 0.378, 0.3772], ["Si", 0.8765, 0.1217, 0.3814], ["Si", 0.6156, 0.872, 0.3775], ["Si", 0.8763, 0.6246, 0.3804], ["Si", 0.9985, 0.2478, 0.3375], ["Si", 0.2506, 0.0002, 0.3378], ["Si", 0.001, 0.7515, 0.3386], ["Si", 0.2486, 0.4989, 0.3391], ["Si", 0.4978, 0.2472, 0.3383], ["Si", 0.7487, 0.999, 0.3384], ["Si", 0.4921, 0.7439, 0.3372], ["Si", 0.7522, 0.5022, 0.3363], ["Si", 0.125, 0.125, 0.2955], ["Si", 0.375, 0.375, 0.2955], ["Si", 0.125, 0.625, 0.2955], ["Si", 0.375, 0.875, 0.2955], ["Si", 0.625, 0.125, 0.2955], ["Si", 0.875, 0.375, 0.2955], ["Si", 0.625, 0.625, 0.2955], ["Si", 0.875, 0.875, 0.2955], ["Si", 0.0, 0.0, 0.2533], ["Si", 0.25, 0.25, 0.2533], ["Si", 0.0, 0.5, 0.2533], ["Si", 0.25, 0.75, 0.2533], ["Si", 0.5, 0.0, 0.2533], ["Si", 0.75, 0.25, 0.2533], ["Si", 0.5, 0.5, 0.2533], ["Si", 0.75, 0.75, 0.2533], ["Si", 0.125, 0.375, 0.2111], ["Si", 0.375, 0.125, 0.2111], ["Si", 0.125, 0.875, 0.2111], ["Si", 0.375, 0.625, 0.2111], ["Si", 0.625, 0.375, 0.2111], ["Si", 0.875, 0.125, 0.2111], ["Si", 0.625, 0.875, 0.2111], ["Si", 0.875, 0.625, 0.2111], ["Si", 0.0, 0.25, 0.1688], ["Si", 0.25, 0.0, 0.1688], ["Si", 0.0, 0.75, 0.1688], ["Si", 0.25, 0.5, 0.1688], ["Si", 0.5, 0.25, 0.1688], ["Si", 0.75, 0.0, 0.1688], ["Si", 0.5, 0.75, 0.1688], ["Si", 0.75, 0.5, 0.1688], ["Si", 0.125, 0.125, 0.1266], ["Si", 0.375, 0.375, 0.1266], ["Si", 0.125, 0.625, 0.1266], ["Si", 0.375, 0.875, 0.1266], ["Si", 0.625, 0.125, 0.1266], ["Si", 0.875, 0.375, 0.1266], ["Si", 0.625, 0.625, 0.1266], ["Si", 0.875, 0.875, 0.1266], ["Si", 0.0025, 0.9954, 0.0853], ["Si", 0.2508, 0.2513, 0.0826], ["Si", 0.9987, 0.4987, 0.0841], ["Si", 0.2512, 0.752, 0.0846], ["Si", 0.5014, 0.9995, 0.083], ["Si", 0.75, 0.252, 0.0853], ["Si", 0.4984, 0.5, 0.0836], ["Si", 0.7526, 0.7505, 0.0849], ["Si", 0.1208, 0.3766, 0.04], ["Si", 0.3792, 0.1267, 0.0394], ["Si", 0.1298, 0.8769, 0.0414], ["Si", 0.3742, 0.6295, 0.0415], ["Si", 0.6274, 0.3759, 0.0417], ["Si", 0.876, 0.1224, 0.0462], ["Si", 0.6363, 0.8774, 0.0416], ["Si", 0.8755, 0.6266, 0.0422], ["Si", 0.0074, 0.2265, 0.0023], ["Si", 0.2263, 0.0284, 0.9994], ["Si", 0.026, 0.7274, 0.0026], ["Si", 0.2301, 0.5224, 0.0006], ["Si", 0.5353, 0.2252, 0.9997], ["Si", 0.7474, 0.0206, 0.9995], ["Si", 0.5219, 0.74, 0.0027], ["Si", 0.7241, 0.5289, 0.0017], ["O", 0.9491, 0.2643, 0.8718], ["O", 0.5029, 0.4294, 0.5496], ["O", 0.2739, 0.5204, 0.5063], ["Ta", 0.1321, 0.7516, 0.613], ["Nb", 0.2909, 0.4195, 0.752], ["Ta", 0.1031, 0.3221, 0.844], ["O", 0.7175, 0.6511, 0.6205], ["O", 0.451, 0.4738, 0.7563], ["Ta", 0.2218, 0.0412, 0.8956], ["O", 0.6225, 0.6194, 0.4338], ["O", 0.117, 0.6352, 0.6593], ["O", 0.2797, 0.606, 0.8479], ["Nb", 0.3257, 0.5815, 0.6582], ["Nb", 0.9696, 0.9222, 0.8256], ["O", 0.8124, 0.5539, 0.7761], ["O", 0.0235, 0.7595, 0.799], ["O", 0.9982, 0.3446, 0.7168], ["Ta", 0.1717, 0.6566, 0.8061], ["O", 0.9476, 0.7699, 0.8721], ["O", 0.8006, 0.8007, 0.8111], ["O", 0.9261, 0.2421, 0.9594], ["O", 0.5533, 0.192, 0.837], ["O", 0.404, 0.3761, 0.8829], ["O", 0.1233, 0.6219, 0.9876], ["Nb", 0.6734, 0.5446, 0.6695], ["O", 0.2748, 0.1273, 0.6642], ["O", 0.0695, 0.4827, 0.5501], ["Nb", 0.4211, 0.7788, 0.9066], ["Nb", 0.021, 0.4827, 0.6805], ["Nb", 0.8846, 0.6329, 0.8205], ["O", 0.6742, 0.4153, 0.7103], ["O", 0.9676, 0.9517, 0.4663], ["O", 0.9695, 0.7869, 0.9602], ["O", 0.2624, 0.9892, 0.9524], ["O", 0.4789, 0.4448, 0.4631], ["O", 0.1908, 0.1887, 0.8591], ["Ta", 0.3629, 0.1026, 0.7178], ["Ta", 0.1345, 0.6133, 0.5075], ["Nb", 0.6727, 0.549, 0.9072], ["O", 0.022, 0.1078, 0.6936], ["O", 0.5164, 0.8453, 0.7634], ["O", 0.7875, 0.5737, 0.8636], ["Ta", 0.6377, 0.501, 0.7616], ["O", 0.6935, 0.2429, 0.5473], ["Nb", 0.6333, 0.1669, 0.7864], ["O", 0.2759, 0.9989, 0.7515], ["O", 0.959, 0.7188, 0.6047], ["O", 0.7089, 0.2292, 0.4591], ["O", 0.1218, 0.1229, 0.4379], ["O", 0.6389, 0.641, 0.7143], ["O", 0.0194, 0.2661, 0.7933], ["O", 0.1621, 0.7184, 0.5574], ["O", 0.5085, 0.2759, 0.9535], ["O", 0.3426, 0.6971, 0.706], ["O", 0.2945, 0.679, 0.9224], ["O", 0.4809, 0.8157, 0.9601], ["O", 0.6542, 0.3565, 0.7908], ["Ta", 0.8505, 0.8639, 0.5], ["O", 0.2325, 0.3808, 0.8057], ["O", 0.9462, 0.7287, 0.5189], ["O", 0.1199, 0.9235, 0.6273], ["O", 0.197, 0.7308, 0.4676], ["O", 0.7357, 0.7454, 0.9199], ["O", 0.815, 0.9934, 0.954], ["O", 0.037, 0.5342, 0.4651], ["Nb", 0.382, 0.3605, 0.5052], ["O", 0.2636, 0.4709, 0.6126], ["O", 0.6697, 0.4016, 0.6239], ["Nb", 0.6381, 0.1355, 0.4996], ["O", 0.6122, 0.6257, 0.9879], ["O", 0.1772, 0.564, 0.7586], ["O", 0.6037, 0.6475, 0.8001], ["O", 0.7914, 0.1901, 0.753], ["O", 0.5076, 0.6119, 0.9014], ["O", 0.2837, 0.2531, 0.7356], ["Ta", 0.3676, 0.8374, 0.7374], ["O", 0.0253, 0.4041, 0.6317], ["O", 0.6664, 0.0044, 0.7988], ["O", 0.5136, 0.1508, 0.7446], ["O", 0.7656, 0.492, 0.9544], ["O", 0.8702, 0.9904, 0.8726], ["O", 0.4813, 0.2152, 0.5091], ["Nb", 0.8182, 0.676, 0.5743], ["O", 0.2371, 0.4592, 0.6942], ["O", 0.421, 0.9513, 0.6939], ["O", 0.116, 0.9592, 0.8474], ["O", 0.8661, 0.544, 0.6787], ["O", 0.7606, 0.7948, 0.4585], ["O", 0.3741, 0.8735, 0.4382], ["O", 0.875, 0.3785, 0.4344], ["O", 0.7115, 0.1805, 0.904], ["Nb", 0.1198, 0.0902, 0.6463], ["O", 0.0311, 0.5404, 0.8268], ["O", 0.2928, 0.4661, 0.9584], ["O", 0.7745, 0.5218, 0.5489], ["O", 0.1236, 0.1362, 0.9939], ["O", 0.6305, 0.4001, 0.8895], ["Nb", 0.6235, 0.8164, 0.8101], ["O", 0.0992, 0.1988, 0.6036], ["O", 0.6358, 0.1166, 0.991], ["Nb", 0.8671, 0.8425, 0.9173], ["Nb", 0.6596, 0.3991, 0.5677], ["O", 0.1515, 0.4316, 0.8889], ["O", 0.3053, 0.7211, 0.6239], ["Nb", 0.3036, 0.5044, 0.9001], ["O", 0.2804, 0.2904, 0.4628], ["O", 0.7612, 0.0171, 0.5128], ["O", 0.5527, 0.0227, 0.4631], ["O", 0.3182, 0.894, 0.881], ["O", 0.0604, 0.0693, 0.9146], ["O", 0.2647, 0.306, 0.5481], ["O", 0.9664, 0.0282, 0.7794], ["Nb", 0.8792, 0.1544, 0.9098], ["Ta", 0.5202, 0.2427, 0.8945], ["O", 0.2721, 0.7824, 0.7843], ["Ta", 0.151, 0.3756, 0.5846], ["Ta", 0.9577, 0.1892, 0.7469], ["O", 0.5479, 0.8262, 0.8604], ["O", 0.748, 0.8105, 0.5499], ["O", 0.3881, 0.1308, 0.8981], ["O", 0.4894, 0.5432, 0.6568]]}, "definitions": "The barrier for holes is the channel's valence edge less the insulator's, and that for electrons is the insulator's conduction edge less the channel's. By our own rule, the glass's valence edge passes over one filled level for every 20 anions, which in oxides usually puts it 0.2 to 0.7 eV under the highest, and with nitrogen can put it further. Its conduction edge passes over up to as many empty levels that are spread over fewer than ten atoms.", "run_times": ["r²SCAN and HSE06 on the channel's crystal in our DFT code (8 atoms): 26 s on 16 vCPUs (Intel Xeon).", "melt, quench and vibrations of the glass with PET-MAD, 6 runs (98 atoms): 1,903 to 2,252 s each on 4 vCPUs (AMD EPYC).", "r²SCAN relaxation of the glass in our DFT code, 6 runs (98 atoms): 242 to 1,054 s each on 16 vCPUs (AMD EPYC, Intel Xeon).", "levels of the glass in our DFT code, once with HSE06 and twice with dielectric-dependent PBE0, 6 runs (98 atoms): 221 to 472 s each on 16 vCPUs (AMD EPYC, Intel Xeon).", "melt and quench of the insulator on the channel with PET-MAD, 10 runs (209 atoms): 807 to 1,215 s each on 16 vCPUs (AMD EPYC).", "r²SCAN relaxation of the stack in our DFT code, 10 runs (209 atoms): 118 to 696 s each on 16 vCPUs (AMD EPYC, Intel Xeon)."]}